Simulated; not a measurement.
{"formula": "RbScBr3", "space_group": "P6_3/mmc", "property": "relaxed structure and formation energy", "method": {"name": "r²SCAN+rVV10", "program": "dft"}, "notes": ["A learned potential took the relaxation's first steps, and DFT finished it. No distortion of lower symmetry was looked for, except any that an order of spins or orbitals brings, so the crystal may be unstable against one.", "The hull is built from a list of measured and predicted phases of these elements, in the same method. Most of those were relaxed by a learned potential and then loosely by DFT, which in a few left the potential's cell as it was.", "In our tests the cohesive energies of 22 transition metals missed by 0.4 eV per atom on average, and a compound carries its elements' errors in proportion.", "The formation energy is relative to bcc Rb, hcp Sc (ferromagnetic in r²SCAN+rVV10, unlike the real metal; the moments lower that metal by about 40 meV per Sc atom) and solid Br₂.", "Our list of phases has no other structure of this formula, so none was compared.", "The relaxed crystal is itself among the listed phases, one from the Materials Project.", "Without a U, r²SCAN+rVV10 can turn an insulating oxide or halide with moments into a metal.", "r²SCAN+rVV10 can give a metal moments that are too large, or that the real one lacks, and can choose the wrong order."], "caution": "Some of these results are doubtful; see the notes after them.", "structure": {"cell": {"a": 7.621, "c": 6.135}, "sites": [["Rb", "2c", "1/3", "2/3", 0.25], ["Sc", "2a", 0, 0, 0], ["Br", "6h", 0.8287, 0.6574, 0.25]], "relaxed_in": "r²SCAN+rVV10", "before_relaxation": {"source": "a calculated one from the Materials Project", "space_group": "P6_3/mmc", "cell": {"a": 7.751, "c": 6.14}, "sites": [["Rb", "2c", "1/3", "2/3", 0.25], ["Sc", "2a", 0, 0, 0], ["Br", "6h", 0.8305, 0.661, 0.25]]}}, "values": {"formation_energy_eV_per_atom": -1.884, "energy_above_hull_meV_per_atom": 9, "cohesive_energy_eV_per_atom": 3.78, "band_gap_eV": 0.0, "states_at_fermi_level_per_eV_per_atom": 0.13, "unenhanced_sommerfeld_coefficient_mJ_per_K2_per_mol_of_atoms": 0.3, "density_g_per_cm3": 3.98, "volume_Å3_per_atom": 30.86, "magnetic_order": "antiferromagnetic", "kind_of_order_is_decided_in_this_method": true, "net_moment_μB_per_formula_unit": 0.0, "dimensions_of_bonding": 3, "is_polar": false, "nearest_neighbours_Å": {"Sc–Br": 2.73, "Rb–Br": 3.74}, "neighbours": {"Rb": "12 Br (6 at 3.74 and 6 at 3.81 Å) [RbBr₁₂ anticuboctahedron]", "Sc": "6 Br at 2.73 Å and 2 Sc at 3.07 Å [ScBr₆ octahedron]", "Br": "2 Sc at 2.73 Å (68° apart) and 4 Rb (2 at 3.74 and 2 at 3.81 Å)"}, "lowest_mixture_of_other_formulas": [{"formula": "Rb3ScBr6", "space_group": "Pnma", "share_of_atoms": 0.667, "formation_energy_eV_per_atom": -2.027, "structure_is_by_analogy": true}, {"formula": "Sc2Br3", "space_group": "C2/m", "share_of_atoms": 0.333, "formation_energy_eV_per_atom": -1.622, "structure_is_from": "Alexandria"}], "energy_above_that_mixture_meV_per_atom": 9}, "notes_on_the_results": {"notes": ["The states at the Fermi level are averaged over about 0.1 eV. Its bands overlap so little that this average may be what gives it most of them, so they and the Sommerfeld coefficient are only rough.", "Through its 6 Br, Sc shares faces with 2 Sc. That count leaves out Rb.", "Any gap is under 0.05 eV, as the valence and conduction bands touch or nearly do. They are at most 0.03 eV apart."], "on_the_method": {"known_error": "On compounds with a large volume per atom in our tests, it missed measured formation enthalpies by 0.06 eV per atom and volumes by 1.7% on average. Its competing phases and elements may have used any of our builds. Put on one zero, their energies agreed within 0.13 meV per atom in nine of ten, but about one magnetic run in fifty ended in another state."}}, "run_times": {"relaxation_and_ground_state": ["r²SCAN+rVV10 single point, 16 runs: from 4 s (10 atoms, 80 k-points, light settings) to 98 s (20 atoms, 192 k-points, spin-polarised) on 4 vCPUs, summing to 7.1 min.", "r²SCAN+rVV10 relaxation, 2 runs (10 atoms, 150 k-points, spin-polarised, 5 steps): 21 to 26 s each on 4 vCPUs (AMD EPYC 9R45).", "r²SCAN+rVV10 relaxation (20 atoms, 192 k-points, spin-polarised, 5 steps): 5 s on one H100 GPU.", "r²SCAN+rVV10 single point with band energies (20 atoms, 192 k-points, bands at 88 k-points, spin-polarised): 83 s on 16 vCPUs (Intel Xeon).", "r²SCAN+rVV10 single point with band energies (20 atoms, 192 k-points, bands at 16 k-points, spin-polarised): 3 s on one H100 GPU.", "Together these used 54 vCPU-minutes and 9 s of an H100."]}}